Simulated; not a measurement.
{"formula": "V3Mn3Si2", "space_group": "R32", "property": "magnetic moments under pressure", "method": {"name": "r²SCAN, from cells of slightly less and more volume with the shape and atoms relaxed, at 0 K", "program": "dft", "known_error": "In our tests of r²SCAN on three strongly magnetic metals, the net moment's fall with pressure was within 12% of the measured one in two of them, but three times too small in YFe₂, and in 29 crystals whose d ln m/d ln V was 1 or more, another meta-GGA found no magnetic order in half, and typically differed by a factor of two in the rest."}, "notes": ["r²SCAN can give V, Cr or Mn moments that are too large, or that the real metal lacks, and may then make it far too soft. In one test, on ten metals in which a third or more of the atoms were of those elements and had at least 1 μB, three bulk moduli were 24 to 43% below the measured ones, and the rest within 18%.", "The remaining notes are on the crystal's structure and ground state.", "r²SCAN can give a metal moments that are too large, or that the real one lacks, and can choose the wrong order."], "structure": {"cell": {"a": 6.486, "c": 7.91}, "sites": [["V", "9d", 0.7513, 0, 0], ["Mn", "9e", 0.2537, 0, 0.5], ["Si", "6c", 0, 0, 0.2544]], "relaxed_in": "r²SCAN", "starting_structure": "a calculated one, made by putting other elements into a structure from the Materials Project or the Crystallography Open Database and relaxing it with the learned potential PET-OMat"}, "values": {"log_moment_slope_with_log_volume": 7.08, "hydrostatic_bulk_modulus_GPa": 88.2}, "ground_state": {"method": "r²SCAN", "program": "dft", "energy_above_hull_meV_per_atom": 33, "magnetic_order": "ferrimagnetic"}, "notes_on_the_results": {"notes": ["With 2% less and more volume (steps of 0.02 in ln V), and the shape and atoms relaxed, in the same magnetic order, the pressure changes by +2.03 and −1.50 GPa, which is a bulk modulus of 88.2 GPa. Each 1% of volume changes a by 0.28% and c by 0.45%.", "The integral of the spin density's size, which is 1.14 μB per atom, changes by −14.47% when squeezed and by +13.84% when stretched, so d ln m/d ln V is 7.08. The net moment changes by −0.354 and +0.276 μB per formula unit."]}, "run_times": {"this_property": ["r²SCAN relaxation in a fixed cell, 7 runs (8 atoms, 1,024 k-points, spin-polarised): from 16 s (1 step) to 32 s (4 steps) on 16 vCPUs (AMD EPYC), summing to 3.0 min."]}}